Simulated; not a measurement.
{"formula": "ZnRh2Se4", "space_group": "Fd-3m", "property": "point defect", "of": {"defect": "Mn on Rh's site"}, "method": {"name": "HSE06 supercell at one k-point, with the atoms held where r²SCAN left them after a search in PBEsol, and corrected for its size", "program": "VASP 6.6.1, with our DFT code for the band gap and the permittivities, and pydefect 0.10.1 for the correction", "known_error": "Twelve levels of V to Ni in five semiconductors, none an oxide or halide, lay 0.2 eV too near the valence band on average and up to 0.75."}, "notes": ["Only the nearest neighbours are listed, so longer bonds may be left out."], "caution": "Some of these results are doubtful; see the notes after them.", "values": {"host_band_gap_eV": 1.33, "stable_charges": [1, 0, -1], "transition_levels": [{"charges": "+1/0", "above_valence_band_eV": 0.23, "below_conduction_band_eV": 1.11}, {"charges": "0/-1", "above_valence_band_eV": 0.6, "below_conduction_band_eV": 0.73}]}, "structure": {"origin_choice": 2, "cell": {"a": 10.454}, "sites": [["Zn", "8a", 0.125, 0.125, 0.125], ["Rh", "16d", 0.5, 0.5, 0.5], ["Se", "32e", 0.2623, 0.2623, 0.2623]], "relaxed_in": "r²SCAN", "starting_structure": "a calculated one, made by putting other elements into a structure from the Materials Project or the Crystallography Open Database and relaxing it with the learned potential PET-OMat"}, "ground_state": {"method": "r²SCAN", "program": "our DFT code", "energy_above_hull_meV_per_atom": 5, "magnetic_order": "none"}, "notes_on_the_results": {"notes": ["Charges from +4 to −2 were calculated, in a supercell of 56 atoms whose images lie 10.5 Å apart. There, at one mean-value k-point, away from Γ, VASP relaxed 37 defect structures with PBEsol, and then, with r²SCAN, the best at each charge that the defect held. A relaxation stops, often at its first step in the second functional, once it is predicted to gain under 4 meV more in the first or 8 meV in the second, and that gain is counted. One that runs out of steps may have up to 50 meV left. The size correction (after Kumagai and Oba) uses a static permittivity of 15.4.", "VASP then ran HSE06 on six of the defect's structures and on the perfect cell, with the atoms held. Those are the states that were stable in r²SCAN or might become so, with any other spin that lay lowest in PBEsol but that neither of the two could hold, and the hybrid hasn't tested any other charge. The valence-band top is the perfect cell's highest level, moved by r²SCAN's step from its k-point to the true top, and the gap of 1.3 eV is HSE06's by our DFT code.", "As the Fermi level rises through the gap, the defect's charge goes from +1 to 0, then −1. (+1/0) lies 0.23 eV above the valence-band top and 1.11 eV below the conduction-band bottom. (0/−1) lies 0.60 eV above the valence-band top and 0.73 eV below the conduction-band bottom.", "Counting from the valence-band top, the study from r²SCAN's energies, in the same gap, has (+1/0) at 0.58 eV; (0/−1) at 0.90 eV.", "At a charge of +1, with three unpaired electrons and 85% of the atoms' spin on one Mn, it has 6 Se at 2.51 Å, where Rh had 6 Se at 2.49 Å. At a charge of 0, with four unpaired electrons and 92% of the atoms' spin on one Mn, it has 6 Se at 2.51 to 2.57 Å, where Rh had 6 Se at 2.49 Å. At a charge of −1, with five unpaired electrons and 95% of the atoms' spin on one Mn, it has 6 Se at 2.58 to 2.61 Å, where Rh had 6 Se at 2.49 Å.", "In HSE06 some of the charge is in a band at a charge of +4, +2 and −2, so those are left out.", "At a charge of +1 at least one starting structure didn't settle, or rearranged the whole cell, and is left out. Where Mn has a partly filled d or f shell, its levels are less sure, since its structures and spins come from semilocal functionals, and a hybrid too can misplace such a shell.", "The remaining notes are on the crystal's structure and ground state.", "At its size, the gap in r²SCAN is typically 20 to 40% too narrow, by our tests, and can be under half the real one."]}, "run_times": {"this_property": ["Our DFT code, r²SCAN single point (14 atoms, 3×3×3 k-mesh): 6 s on 4 vCPUs (AMD EPYC).", "Our DFT code, HSE06 single point with band energies (14 atoms, 4×4×4 k-mesh, bands at 3 k-points): 89 s on 16 vCPUs (AMD EPYC).", "Our DFT code, r²SCAN single point with band energies (14 atoms, 4×4×4 k-mesh, bands at 4 k-points): 9 s on 4 vCPUs (Intel Xeon).", "Our DFT code, r²SCAN DFPT Γ-point phonons, permittivity and Born charges with their ground state (14 atoms, 5×5×5 k-mesh, further k-points of its own for the field's response): 72 s on 16 vCPUs (AMD EPYC).", "pydefect, finite-size charge corrections, 44 runs: 2 to 3 s each on 4 vCPUs (AMD EPYC), summing to 99 s.", "Its runs, timed or not, include those on the perfect crystal, and the semilocal search for the defect's structures."]}}